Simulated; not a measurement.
{"formula": "PbHgNpBr6", "space_group": "P-31c", "property": "Bader charges", "method": {"name": "r²SCAN+rVV10, with Bader's analysis of the density", "program": "our DFT code", "known_error": "In our tests on over 100 crystals, our DFT code's and VASP's mean charges of an element differed by 0.01 e in the median, and by about 0.3 e at most, in perchlorates, where our DFT code's match a calculation with all the electrons."}, "notes": ["A Bader charge is not an oxidation state: in a salt it's usually smaller, and in an alloy it also counts how the atoms share the space.", "Our own script averages the atoms' charges, and gives any maximum of the density on a bond between two like atoms of a non-metal or metalloid to those atoms.", "The values leave out spin–orbit coupling.", "The remaining notes are on the crystal's structure and ground state.", "A partly filled 5f shell has several states in r²SCAN, and a calculation can end in one that is up to 0.1 eV per atom above the lowest, with another gap and another ranking of the magnetic orders.", "The ground state's moments on neptunium are the spins alone, without the orbital moments that spin–orbit coupling brings. The real moments on neptunium, and their order, may be quite different, or they may vanish.", "r²SCAN puts the filled 5f levels of neptunium too high and the empty ones too low, so the real gap may be much wider than r²SCAN's, as it was by 1.5 to 2 eV in our tests of three dioxides.", "r²SCAN+rVV10 can choose the wrong magnetic order, or give one to a crystal that really has none."], "caution": "The crystal's structure or ground state is in some doubt; see the notes after the results.", "values": {"mean_charges_e": {"Pb": 1.21, "Hg": 0.07, "Np": 2.11, "Br": -0.57}, "mean_basin_volumes_Å3": {"Pb": 25.8, "Hg": 41.2, "Np": 19.9, "Br": 41.3}}, "structure": {"cell": {"a": 7.612, "c": 14.004}, "sites": [["Pb", "2c", "1/3", "2/3", 0.25], ["Hg", "2b", 0, 0, 0], ["Np", "2d", "2/3", "1/3", 0.25], ["Br", "12i", 0.0243, 0.3849, 0.6339]], "relaxed_in": "r²SCAN+rVV10", "starting_structure": "a calculated one from the Alexandria database"}, "ground_state": {"method": "r²SCAN+rVV10", "program": "our DFT code", "energy_above_hull_meV_per_atom": 154, "magnetic_order": "antiferromagnetic", "kind_of_order_is_decided_in_this_method": false}, "notes_on_the_results": {"notes": ["The basins leave out 5% of the cell, where the density is under 0.001 electrons per bohr³.", "The remaining notes are on the crystal's structure and ground state.", "The crystal's relaxation moved far from the starting structure.", "The crystal's strongest bonds, judged by their lengths, formed layers before its relaxation, and now form a three-dimensional network.", "The magnetic order is undecided, since the lowest states are too close to rank with confidence. The spins lie 7.6 Å or more apart and hardly couple, so they would be paramagnetic at all but the lowest temperatures.", "The gap depends on the order: in r²SCAN+rVV10 and on the same k-points, another state, with a net moment of 3.0 μB per formula unit, has a gap that is 0.06 eV narrower."]}, "run_times": {"this_property": ["Our DFT code, r²SCAN+rVV10 single point with Bader charges (18 atoms, 75 k-points, spin-polarised): 2.0 min on 16 vCPUs (Intel Xeon)."]}}